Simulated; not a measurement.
{"formula": "GaCrTi3Se8", "space_group": "R3m", "property": "relaxed structure and formation energy", "method": {"name": "r²SCAN", "program": "dft", "known_error": "On compounds other than oxides and halides in our tests, it missed measured formation enthalpies by 0.06 eV per atom and volumes by 1.6% on average. Its competing phases and elements may have used any of our builds. Put on one zero, their energies agreed within 0.13 meV per atom in nine of ten, but about one magnetic run in fifty ended in another state."}, "notes": ["The hull is built from a list of measured and predicted phases of these elements, in the same method. Most of those were relaxed by a learned potential and then loosely by DFT, which in a few left the potential's cell as it was.", "In our tests the cohesive energies of 22 transition metals missed by 0.4 eV per atom on average, and a compound carries its elements' errors in proportion.", "A label such as Se1 counts that element's sites, in the structure's order.", "Our list of phases has no other structure of this formula, so none was compared.", "Its gap is called direct or indirect in the zone of the magnetic cell, which is twice as large as the crystal's primitive cell and folds its bands.", "r²SCAN can choose the wrong magnetic order, or give one to a crystal that really has none."], "caution": "Some of these results are doubtful; see the notes after them.", "values": {"formation_energy_eV_per_atom": -1.134, "energy_above_hull_meV_per_atom": 1, "cohesive_energy_eV_per_atom": 4.26, "band_gap_eV": 0.15, "gap_is_direct": false, "least_direct_gap_eV": 0.33, "density_g_per_cm3": 5.19, "volume_Å3_per_atom": 22.07, "magnetic_order": "antiferromagnetic", "kind_of_order_is_decided_in_this_method": true, "net_moment_μB_per_formula_unit": 0.0, "dimensions_of_bonding": 3, "is_polar": true, "nearest_neighbours_Å": {"Ga–Se": 2.4, "Ti–Se": 2.48, "Cr–Se": 2.54}, "neighbours": {"Ga": "4 Se (1 at 2.40 and 3 at 2.44 Å) [GaSe₄ tetrahedron]", "Cr": "6 Se (3 at 2.54 and 3 at 2.59 Å) [CrSe₆ octahedron, angles 83 to 94°]", "Ti": "6 Se at 2.48 to 2.73 Å and 2 Ti at 3.22 Å [TiSe₆ octahedron, angles 78 to 99°]", "Se1": "1 Ga at 2.40 Å and 3 Ti at 2.70 Å", "Se2": "3 Ti at 2.50 Å", "Se3": "2 Ti at 2.48 Å and 1 Cr at 2.54 Å", "Se4": "1 Ga at 2.44 Å, 1 Cr at 2.59 Å and 2 Ti at 2.73 Å"}, "shortest_distances_of_other_pairs_Å": {"Cr–Ti": 3.38}, "lowest_mixture_of_other_formulas": [{"formula": "GaTi4Se8", "space_group": "F-43m", "share_of_atoms": 0.667, "formation_energy_eV_per_atom": -1.233, "structure_is_by_analogy": true}, {"formula": "GaCr3TiSe8", "space_group": "R3m", "share_of_atoms": 0.333, "formation_energy_eV_per_atom": -0.94, "structure_is_by_analogy": true}], "energy_above_that_mixture_meV_per_atom": 1}, "structure": {"cell": {"a": 7.391, "c": 18.19}, "sites": [["Ga", "3a", 0, 0, 0], ["Cr", "3a", 0, 0, 0.3777], ["Ti", "9b", 0.1879, 0.8121, 0.1995], ["Se", "3a", 0, 0, 0.1321], ["Se", "3a", 0, 0, 0.6242], ["Se", "9b", 0.1671, 0.8329, 0.453], ["Se", "9b", 0.1787, 0.8213, 0.9528]], "relaxed_in": "r²SCAN", "before_relaxation": {"source": "a guess, made by putting other elements into another crystal's structure, and relaxing or resizing it with learned potentials", "space_group": "R3m", "cell": {"a": 7.397, "c": 18.041}, "sites": [["Ga", "3a", 0, 0, 0], ["Cr", "3a", 0, 0, 0.3792], ["Ti", "9b", 0.1878, 0.8122, 0.201], ["Se", "3a", 0, 0, 0.1334], ["Se", "3a", 0, 0, 0.626], ["Se", "9b", 0.167, 0.833, 0.4541], ["Se", "9b", 0.1786, 0.8214, 0.9537]]}}, "notes_on_the_results": {"notes": ["DFT reaches this structure both by itself and after a learned potential has taken the relaxation's first steps. No distortion of lower symmetry was looked for, except any that an order of spins or orbitals brings, so the crystal may be unstable against one.", "Through its 4 Se, Ga shares corners with 3 Cr and 9 Ti. Through its 6 Se, Cr shares edges with 6 Ti, and corners with 3 Ga. Through its 6 Se, Ti shares edges with 2 Cr and 4 Ti, and corners with 3 Ga.", "The formation energy is relative to α-Ga, antiferromagnetic bcc Cr, ω-Ti (lower in r²SCAN than its usual form) and trigonal Se.", "The relaxed crystal is itself among the listed phases, one built by analogy with a form of GaCrV₃Se₈.", "In its magnetic order, a distortion shifts atoms by up to 0.06 Å, which is averaged out in the structure that is given. Before that averaging, 1/3 of Ti has 6 Se at 2.48 to 2.74 Å and 2/3 has 6 Se at 2.48 to 2.75 Å.", "Calculated moments can open a gap as narrow as this crystal's in one that is really a metal, as r²SCAN's do in TaSe₂, though a real gap may also be wider."]}, "run_times": {"relaxation_and_ground_state": ["The learned potential PET-OMat, first guess at the structure, which DFT may not use (13 atoms): 11 s on 4 vCPUs (AMD EPYC).", "r²SCAN single point, 9 runs (13 atoms): from 17 s (5×5×5 k-mesh, light settings) to 47 s (50 k-points, spin-polarised, light settings) on 4 vCPUs (AMD EPYC), summing to 4.5 min.", "r²SCAN single point, 12 runs (spin-polarised): from 15 s (26 atoms, 64 k-points, light settings) to 93 s (26 atoms, 150 k-points) on 16 vCPUs (AMD EPYC), summing to 7.1 min.", "r²SCAN relaxation (13 atoms, 5×5×5 k-mesh, spin-polarised, 8 steps): 3.1 min on 16 vCPUs (AMD EPYC).", "r²SCAN relaxation, 6 runs (spin-polarised): from 19 s (13 atoms, 4×4×4 k-mesh, 5 steps) to 2.0 min (26 atoms, 72 k-points, 6 steps) on 16 vCPUs (AMD EPYC), summing to 7.7 min.", "r²SCAN single point with band energies, 2 runs (26 atoms, 72 k-points, spin-polarised): 91 s (bands at 39 k-points) and 2.7 min (bands at 97 k-points) on 16 vCPUs (AMD EPYC).", "Together these used 6.2 vCPU-hours."]}}